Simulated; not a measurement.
{"formula": "CaCuF5", "space_group": "C2/c", "property": "electric field gradients and quadrupole couplings", "method": {"name": "r²SCAN", "program": "dft", "known_error": "In our tests on 74 crystals, none a known magnet or with a U, 83 quadrupole couplings lay typically 10% from the measured ones, but small ones can be far off, and in four salts with nearly degenerate d orbitals Fe's Mössbauer splittings were mostly 1.6 to 3 times too large."}, "notes": ["The gradients are for atoms at rest. Vzz is the tensor's principal value of largest size. A coupling is the size of eQVzz/h, for the isotope's tabulated quadrupole moment Q (Stone, IAEA, INDC(NDS)-0833, 2021). A site's number counts its element's sites in the structure's order.", "The gradients are those of the magnetic state, whose order, uneven filling of the orbitals or slight distortion can give a site a gradient or an asymmetry that the structure's symmetry forbids. Where it makes a site's atoms differ, the largest is given. An NQR line leaves out the hyperfine field of that order, which would split it.", "The remaining notes are on the crystal's structure and ground state.", "r²SCAN can choose the wrong magnetic order, or give one to a crystal that really has none."], "caution": "Some of these results are doubtful; see the notes after them.", "structure": {"cell": {"a": 8.902, "b": 6.374, "c": 7.491, "beta": 114.98}, "sites": [["Ca", "4e", 0, 0.454, 0.25], ["Cu", "4a", 0, 0, 0], ["F", "4e", 0, 0.0663, 0.25], ["F", "8f", 0.0132, 0.293, 0.9747], ["F", "8f", 0.2278, 0.0221, 0.6173]], "relaxed_in": "r²SCAN", "starting_structure": "a calculated one from the Alexandria database"}, "values": {"sites": {"Ca": {"Vzz_1e21_V_per_m2": 1.83, "asymmetry": 0.9, "isotope": "43Ca", "quadrupole_coupling_size_MHz": 1.8, "highest_NQR_line_MHz": 0.353}, "Cu": {"Vzz_1e21_V_per_m2": 6.96, "asymmetry": 0.89, "Vzz_axis": "towards a neighbouring F", "isotope": "63Cu", "quadrupole_coupling_size_MHz": 37.0, "highest_NQR_line_MHz": 20.8}, "F1": {"Vzz_1e21_V_per_m2": 19.1, "asymmetry": 0.34}, "F2": {"Vzz_1e21_V_per_m2": 12.5, "asymmetry": 0.38}, "F3": {"Vzz_1e21_V_per_m2": 15.4, "asymmetry": 0.04}}}, "ground_state": {"method": "r²SCAN", "program": "dft", "energy_above_hull_meV_per_atom": 9, "magnetic_order": "antiferromagnetic"}, "notes_on_the_results": {"notes": ["By Löwdin's projections, Cu's d orbitals hold 8.75 electrons, and dxy + dx²−y² − (dxz + dyz)/2 − dz² is +0.04, with z along the axis of Vzz. These counts move charge from anions to cations, so they compare only between sites with like neighbours, and to about 0.03 electron. A positive imbalance makes Vzz more positive, but uneven p orbitals, which aren't counted, often outweigh it.", "Where the asymmetry is near 1, Vzz's sign and axis say little.", "The remaining notes are on the crystal's structure and ground state.", "The crystal's relaxation began in space group P-1 with 14 atoms in the primitive cell, and ended within 0.03 Å of the higher symmetry of space group C2/c.", "Without a U, the gap in r²SCAN of a compound with moments on an open d shell can be several times too narrow."]}, "run_times": {"this_property": ["r²SCAN single point with electric field gradients (28 atoms, 120 k-points, spin-polarised): 41 s on 16 vCPUs (AMD EPYC).", "r²SCAN single point (28 atoms, 120 k-points, spin-polarised): 47 s on 16 vCPUs (AMD EPYC).", "Together these used 23 vCPU-minutes."]}}